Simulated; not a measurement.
{"film": "amorphous In–Ga oxide (In:Ga = 1:2)", "defect": "one F in place of an O", "series": "F atoms in place of O in amorphous In–Ga oxide (In:Ga = 1:2), from site to site", "method": "Plane-wave PAW DFT in our DFT code, at the one k-point (¼, ¼, ¼) and at the film's own fixed lattice. r²SCAN found the structures, with the middle of a smooth cutoff at 330 eV in the searches and then at 540 eV. HSE06, DD-PBE0 and HISS are single points at those structures, at 510 eV. DD-PBE0 has 1/ε∞ = 0.284 of exact exchange, by the film's calculated ε∞, and HISS is a double range-separated hybrid. An even number of electrons was relaxed without spin, and then tested for a lower magnetic state in r²SCAN, but not in the hybrids. \"HSE06, relaxed\" is no single point, but has each structure converged again in HSE06. At each charge DFT relaxed starting structures about the site. Where a first round of those gave a form of the wanted sort, with an even number of electrons, a learned potential proposed more. The lowest form of that sort was taken, which needn't be the lowest in the cell. Where hops were searched, it then settled, step by step, into any lower minimum that it reaches with its charge kept, either over less than 0.2 eV or, if that minimum is no hop away, by a way no higher than its lowest hop. The film wasn't annealed about it. At +1 it's the ion F⁻ at the chosen O's site, or within 2.5 Å of it. At −1, r²SCAN searched for a form that traps two further electrons on metals, of which one lies within 4.2 Å of that site or of the ion. Where there is none, or the level (+1/−1) lies over the conduction edge, it's a shallow donor as far as this search shows, and any such trap is at most metastable. Its starts had the ion at or beside its site, so that form and level are for an ion that has had no time to diffuse away. Parting into a neutral vacancy and a distant ion is often lower, and is estimated apart, where both were calculated. That adds the vacancy's formation energy to that of the added ion that is its cell's lowest in r²SCAN, with no interaction or barrier. Charge 0 wasn't searched, since all three traps of one electron that we tested gave it to the band in a larger cell. A formation energy has the Fermi level at the same method's conduction edge, counts F from ½F₂ and O from ½O₂ at rest, and has Kumagai and Oba's correction for a charge's images. A level (q/q′) is the Fermi level at which those charges' lowest forms tie. Unless they say otherwise, levels are counted from the same method's conduction edge in the perfect cell, with its atoms at rest, so a positive one is in the band. The valence edge is that cell's highest filled level, and a level under it means that the holes would rather be in the band. Two charges' forms may lie at different places, and what is calculated from both then includes the energy of that move. The edges are from a 2×2×2 mesh through Γ. Electrons that spread over more than a quarter of the atoms are the band's, and give no value. Atoms' charges and spins, lengths and harmonic wavenumbers are r²SCAN's, the last with all but the defect's own atoms held. A free energy adds the ideal gases, those atoms' modes and an O₂'s spin states, less the chosen O's three modes for each O of the film that those atoms include or replace, and no other change in the film's vibrations or edges. To see whether the glass itself had relaxed, each of r²SCAN's forms was undone and relaxed, which can miss a gain. A form one hop away wasn't, and may include one. It's the end of a hop that was recorded, and others may end lower. In, Ga and Zn count as bonded to O, F or N within 2.65, 2.35 and 2.5 Å, and to Cl within 0.35 more. Two anions are bonded within 2.1 Å, or 2.3 with Cl. A metal's count of O leaves out an added O₂. Its bond to O is broken or made if it passes that length by 0.15 Å on both sides. Coordinates are in Å from the middle of the defect's anions, or from the O that has most of a lone hole, as are a form's distances to the chosen site and to other forms. The film's change leaves out any atom that is added or taken out, with its bonds.", "film's_making": "The film is modelled by 8 cubic, periodic and stoichiometric cells of 180 atoms, with no surface and no hydrogen of their own. A learned potential cooled each from a melt, at 10 K/ps from 1,900 to 700 K, at no pressure. r²SCAN relaxed the cells to zero pressure, though a cube keeps a shear stress of about 1 GPa, and aged them: it put a vacancy (neutral, and +2) or a proton at each O, or a hydride beside each metal atom, relaxed, undid that and relaxed again, and kept any form that was over 0.04 eV lower with no O–O or metal–metal bond. A wider search can still find lower ones. A sputtered or ALD film isn't made so, and its structure may differ.", "known_errors": "At 30 sites of ten such defects in three compositions, r²SCAN's search was repeated with up to twice the starts and other random shakes. Of their 55 forms, 51 kept their energy within 0.05 eV. The other four differed by 0.3 to 0.5 eV (20 to 35% of r²SCAN's mean gap), two each way, so a search can miss a lower form. The two that fell were among the five traps beside F or Cl, so the level (+1/−1) may well be too high, there by 0.15 eV. In cells four times as large, relaxed again in r²SCAN at the lower cutoff and with no new search, 55 formation energies moved by 0.13 eV, and 39 levels by 0.12 (root mean squares; both about 9% of that gap). Those of charged added O, of two holes and of two trapped electrons moved by up to 0.5. At the same structures, 16 r²SCAN levels differed in VASP by 0.04 eV, and 47 formation energies by 0.08 (root mean squares; 3 and 6% of that gap). From each method's conduction edge, 27 two-electron levels of added O, and of N, F or Cl in an O's place, lay on average 0.60 eV higher in r²SCAN than in the RPA with G₀W₀'s edge, and 0.42 higher in HSE06 (20 and 14% of G₀W₀'s gap). DD-PBE0's and HISS's differed from the RPA's by 2 and 4% of it (root mean squares).", "lab_check": "No energy or level of this defect in an amorphous film was compared with a measurement, so those and their trends with composition are unchecked. In crystals, the enthalpies of making ZnF₂ and GaF₃ from their metals' oxides and F₂, with O₂ given off, were compared with measured ones, at 298 K and with r²SCAN's harmonic modes. HSE06's were 2.5% off (0.05 eV for each F; a root mean square), within our bar of 0.2 eV, r²SCAN's and DD-PBE0's 3%, and HISS's 6%. In crystalline In₂O₃ and ZnO, r²SCAN's search found no form that traps further electrons. That agrees with measured films of In₂O₃ and (Mg,Zn)O, in which F is a shallow donor, though most of their F gives no carrier. HSE06's gap of amorphous InGaZnO₄ is 21% under measured ones, and DD-PBE0's and HISS's are 8 to 9% over.", "cell": {"atoms": "In24 Ga48 O108", "side_Å": 13.07, "film's_density_g/cm³": 5.82}, "site": "cell 6, site 160 (InGa3), an O that was chosen at random, apart from its cell's others", "that_O_in_the_perfect_film": {"its_metals_(and_how_many_O_each_has)": "Ga at 1.90 Å (4 O), Ga at 1.90 Å (4 O), Ga at 1.97 Å (5 O), In at 2.54 Å (6 O)", "Bader_charge_e": -1.32, "electron's_potential_energy_over_the_mean_at_O_eV": -0.65, "atoms_within_3.5_Å_of_it_xyz": "O 0.00 0.00 0.00; Ga -0.77 0.40 1.69; Ga -0.42 1.32 -1.31; Ga 1.96 -0.09 0.17; In -0.72 -2.17 -1.10; O 2.17 0.17 -1.63; O -1.26 -0.61 -2.36; O 1.97 1.14 1.57; O 0.08 -2.78 0.77; O 0.53 2.82 -0.52; O -2.25 1.63 -1.11; O -0.60 2.23 1.92; O 0.14 -0.55 2.97; O -2.49 -0.14 1.74; Ga 1.16 2.76 1.25; O 2.74 -1.59 0.87; O 1.14 -2.41 -1.99; O 0.14 1.57 -3.06"}, "cell's_gap_eV": {"r²SCAN": 1.98, "HSE06": 3.03, "DD-PBE0": 4.06, "HISS": 4.0, "HSE06, relaxed": 3.09}, "calculated_static_permittivity_in_the_correction": 12.8, "charges": [{"charge": "+1", "starting_structures": "26", "it_is": "a fluoride ion", "its_anions": [{"atom": "F", "its_metals_(and_how_many_O_each_has)": "Ga at 1.98 Å (4 O), Ga at 2.01 Å (3 O), Ga at 2.32 Å (4 O)", "Bader_charge_e": -0.8}], "from_the_chosen_site_Å": 0.2, "film's_change": {"furthest_move": "Ga by 0.31 Å"}, "atoms_within_3.5_Å_xyz": "F 0.00 0.00 0.00; Ga -0.39 1.20 -1.53; Ga -0.79 0.41 1.81; Ga 2.31 -0.13 0.06; O -1.08 -0.62 -2.32; O 1.97 1.02 1.44; O 2.14 0.09 -1.73; In -0.68 -2.40 -1.29; O 0.60 2.66 -0.71; O -0.56 2.22 1.71; O -2.43 -0.26 1.59; O 0.22 -0.67 2.84; O 0.12 -2.87 0.61; O -2.20 1.53 -1.24; Ga 1.22 2.66 1.06; O 2.86 -1.73 0.74", "its_own_atoms'_wavenumbers_cm⁻¹": [386, 284, 258], "formation_energy_eV": {"r²SCAN": -0.19, "HSE06": 0.06, "DD-PBE0": 0.49, "HISS": 0.49, "HSE06, relaxed": 0.09}, "of_which_the_images'_correction_in_r²SCAN_eV": 0.11, "to_add_for_a_free_energy_eV": {"against": "1 bar of F₂ and 0.2 bar of O₂", "250 °C": -0.1, "400 °C": -0.13}}, {"charge": "−1", "starting_structures": "45, of which 34 shared their charge with a band, or had no bond to hold it", "it_is": "a fluoride ion, with two electrons trapped near it", "its_anions": [{"atom": "F", "its_metals_(and_how_many_O_each_has)": "Ga at 1.93 Å (3 O), Ga at 1.99 Å (4 O)", "Bader_charge_e": -0.8}], "trapped_electrons": {"of_the_highest_filled_level": "In with 4 O has 22% (and gains 0.66 e), Ga with 4 O has 12% (and gains 0.35 e)", "closest_of_those_metals": "In–Ga at 2.99 Å, against 3.57 in the perfect film"}, "from_the_chosen_site_Å": 0.28, "film's_change": {"furthest_move": "O by 2.21 Å", "move_over_0.5_Å": "7 O, 1 Ga and 1 In", "bonds_broken": "3 In–O and 2 Ga–O", "bonds_made": "5 In–O and 4 Ga–O"}, "atoms_within_3.5_Å_xyz": "F 0.00 0.00 0.00; Ga -0.78 0.29 1.74; Ga -0.32 1.15 -1.59; Ga 2.42 -0.07 0.07; O -0.98 -0.60 -2.38; O 1.96 1.05 1.43; O 2.15 0.15 -1.71; O 0.59 2.64 -0.70; O -0.66 2.11 1.79; In -0.20 -2.45 -1.46; O -2.13 1.50 -1.27; O 0.28 -2.83 0.62; O 0.24 -0.67 2.87; O -2.46 -0.27 1.62; Ga 1.00 2.59 1.10; O 2.97 -1.70 0.66", "its_own_atoms'_wavenumbers_cm⁻¹": [427, 284, 250], "trapped_electrons'_Kohn–Sham_level_from_the_conduction_edge_eV": {"r²SCAN": 0.06, "HSE06": -0.33, "DD-PBE0": -1.16, "HISS": -0.66, "HSE06, relaxed": -0.7}, "formation_energy_eV": {"r²SCAN": 2.02, "HSE06": 2.01, "DD-PBE0": 1.7, "HISS": 2.26, "HSE06, relaxed": 1.94}, "of_which_the_images'_correction_in_r²SCAN_eV": 0.05, "to_add_for_a_free_energy_eV": {"against": "1 bar of F₂ and 0.2 bar of O₂"}}], "between_the_charges'_forms_in_r²SCAN_Å": {"+1 and −1": 0.1}, "levels_from_the_conduction_edge_eV": {"(+1/−1)": {"r²SCAN": 1.1, "HSE06": 0.98, "DD-PBE0": 0.6, "HISS": 0.88, "HSE06, relaxed": 0.93}}, "stablest_of_these_charges_at_the_conduction_edge,_before_any_hop": {"r²SCAN": "+1", "HSE06": "+1", "DD-PBE0": "+1", "HISS": "+1", "HSE06, relaxed": "+1"}, "those_methods_agree_on_it": true, "formation_energy_of_this_site's_bare_vacancy,_before_any_settling_elsewhere,_by_charge_eV": {"+2": {"r²SCAN": 4.33, "HSE06": 4.6, "DD-PBE0": 5.56, "HISS": 5.89, "HSE06, relaxed": 4.65}, "0": {"r²SCAN": 4.77, "HSE06": 4.59, "DD-PBE0": 4.68, "HISS": 5.09, "HSE06, relaxed": 4.59}}, "energy_of_filling_it_from_½F₂,_with_electrons_at_the_conduction_edge_eV": {"from charge 0 to +1": {"r²SCAN": -4.96, "HSE06": -4.53, "DD-PBE0": -4.19, "HISS": -4.6, "HSE06, relaxed": -4.5}, "from charge +2 to +1": {"r²SCAN": -4.52, "HSE06": -4.54, "DD-PBE0": -5.07, "HISS": -5.4, "HSE06, relaxed": -4.56}}, "if_it_parts_into_that_vacancy_and_a_distant_ion": {"added_ions_compared_in_this_cell": 2, "formation_energy_of_the_lowest_at_−1_eV": {"r²SCAN": -3.61, "HSE06": -3.63, "DD-PBE0": -4.13, "HISS": -4.29, "HSE06, relaxed": -3.66}, "its_sum_with_the_neutral_vacancy's_eV": {"r²SCAN": 1.17, "HSE06": 0.96, "DD-PBE0": 0.54, "HISS": 0.8, "HSE06, relaxed": 0.93}, "that_sum_over_the_searched_form_at_−1_eV": {"r²SCAN": -0.86, "HSE06": -1.06, "DD-PBE0": -1.15, "HISS": -1.46, "HSE06, relaxed": -1.02}, "level_(+1/−1)_with_that_sum,_from_the_conduction_edge_eV": {"r²SCAN": 0.68, "HSE06": 0.45, "DD-PBE0": 0.03, "HISS": 0.15, "HSE06, relaxed": 0.42}}, "notes": ["At charge −1, in r²SCAN, the highest filled level lies over the conduction edge or within 0.3 eV of it, so in a larger cell the band may take its electrons.", "At charge −1, the film doesn't go back once the defect is undone, but in r²SCAN stays 0.97 eV over where it began.", "In r²SCAN, HSE06, DD-PBE0, HISS and relaxed HSE06 it's a shallow donor here, unless the ion can leave its site behind, and this form at −1 is at most metastable."], "note_on_the_runs": "A run of rough relaxations has up to four, with the time of all and the steps of the longest.", "run_times": ["rough r²SCAN relaxations of a search, in our DFT code, 30 runs (180 atoms): 129 to 2,294 s each on 4 vCPUs (AMD EPYC, Intel Xeon).", "relaxations with a learned potential, and not DFT (180 atoms): 7 s on one shared H100.", "r²SCAN relaxation and single point, in our DFT code, 4 runs (180 atoms): 217 to 495 s each on 8 vCPUs (AMD EPYC, Intel Xeon).", "single points in HSE06, DD-PBE0, HISS, with the search for lower states, in our DFT code, 2 runs (180 atoms): 41 to 42 s each on one H100.", "HSE06 relaxation and single point, in our DFT code, 3 runs (180 atoms): 23 to 26 s each on one H100.", "r²SCAN force constants by finite differences, in our DFT code, 3 runs (180 atoms): 376 to 592 s each on 8 vCPUs (Intel Xeon).", "the molecule F₂ in each method, with its modes, in our DFT code (2 atoms): 392 s on 8 vCPUs (Intel Xeon).", "the molecule O₂ in each method, in our DFT code (2 atoms): 44 s on one H200.", "single points in HSE06, DD-PBE0, HISS, with the search for lower states, in our DFT code (180 atoms): 1,153 s on 16 vCPUs (Intel Xeon).", "single points in r²SCAN, HSE06, DD-PBE0, HISS, with the search for lower states, in our DFT code (180 atoms): 3,346 s on 32 vCPUs (AMD EPYC).", "single points in HSE06, with the search for lower states, in our DFT code (180 atoms): 42 s on one H100."]}